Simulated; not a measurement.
{"formula": "Sr4MgRe2O12", "space_group": "R-3m", "property": "Seebeck coefficient against doping and temperature", "of": {"carriers": "electrons"}, "method": {"name": "Boltzmann equation at a constant relaxation time, on r²SCAN's bands with spin–orbit coupling", "program": "The DFT code and BoltzTraP2 26.3.1", "known_error": "In our only tests with gaps over 1 eV in r²SCAN, on three oxides and TiCoSb, whose gaps reach 2.2 eV, it fell short of all 14 measured coefficients, typically by a third. Our checks add no k-points between the lines that a note describes, so a value can occasionally be off by several times what they show, above all where many bands cross near an edge, as in a supercell."}, "notes": ["Each mass is that of one parabolic band with as many electrons and the same conductivity or Seebeck coefficient.", "The values without an axis are for grains of all orientations side by side.", "While one sign of carrier conducts, the coefficient depends on how the relaxation time changes with energy, and not on its length. The second set of values has scattering in proportion to the density of states, which in doped crystals missed measurements by more, nearly always falling short, and sometimes had the wrong sign.", "Doping only moves the Fermi level in the static crystal's bands, which is crude at 10²¹ per cm³. Phonon drag and polarons are left out, and whether the crystal can be so doped or so heated isn't calculated.", "The remaining notes are on the crystal's structure and ground state.", "The gap in r²SCAN is typically 20 to 30% too narrow, by our tests."], "caution": "Some of these results are doubtful; see the notes after them.", "structure": {"cell": {"a": 5.534, "c": 26.797}, "sites": [["Sr", "6c", 0, 0, 0.1324], ["Sr", "6c", 0, 0, 0.2915], ["Mg", "3a", 0, 0, 0], ["Re", "6c", 0, 0, 0.4206], ["O", "18h", 0.1591, 0.8409, 0.623], ["O", "18h", 0.1622, 0.8378, 0.4563]], "relaxed_in": "r²SCAN", "starting_structure": "a calculated one from the Materials Cloud three-dimensional crystals database, as copied in the data set Massive Atomic Diversity"}, "values": {"net_doping_per_cm3": [1e+18, 1e+19, 1e+20, 1e+21], "seebeck_coefficient_microvolt_per_K": {"300 K": [-717, -518, -321, -134], "600 K": [-780, -582, -383, -186], "900 K": [-811, -613, -414, -216]}, "seebeck_coefficient_with_scattering_by_density_of_states_microvolt_per_K": {"300 K": [-671, -473, -276, -96], "600 K": [-750, -551, -353, -160], "900 K": [-791, -592, -394, -198]}, "seebeck_coefficient_by_axis_microvolt_per_K": {"a": {"300 K": [-719, -521, -324, -136], "600 K": [-781, -583, -385, -187], "900 K": [-812, -614, -415, -216]}, "c": {"300 K": [-707, -509, -312, -124], "600 K": [-774, -576, -378, -182], "900 K": [-806, -608, -409, -211]}}, "conductivity_over_relaxation_time_1e18_per_ohm_m_s": {"300 K": [0.014, 0.14, 1.3, 12], "600 K": [0.0092, 0.092, 0.91, 8.2], "900 K": [0.0068, 0.068, 0.67, 6.2]}, "conductivity_over_relaxation_time_by_axis_1e18_per_ohm_m_s": {"a": {"300 K": [0.016, 0.16, 1.6, 14], "600 K": [0.011, 0.11, 1.1, 10], "900 K": [0.0084, 0.084, 0.83, 7.7]}, "c": {"300 K": [0.0078, 0.078, 0.77, 6.3], "600 K": [0.005, 0.05, 0.49, 4.4], "900 K": [0.0036, 0.036, 0.36, 3.3]}}, "fermi_level_above_the_conduction_band_bottom_eV": {"300 K": [-0.16, -0.1, -0.04, 0.04], "600 K": [-0.37, -0.25, -0.13, 0.0], "900 K": [-0.6, -0.43, -0.25, -0.06]}, "conductivity_mass_in_electron_masses": {"300 K": [2.1, 2.1, 2.1, 2.4], "600 K": [3.1, 3.1, 3.1, 3.4], "900 K": [4.1, 4.1, 4.2, 4.5]}, "seebeck_mass_in_electron_masses": {"300 K": [5.6, 5.6, 5.6, 5.2], "600 K": [4.6, 4.6, 4.6, 4.3], "900 K": [3.9, 3.9, 3.9, 3.7]}, "highest_power_factor_over_relaxation_time_1e10_W_per_m_K2_s": {"300 K": 22, "600 K": 29, "900 K": 29}, "doping_at_that_power_factor_per_cm3": {"300 K": 6e+20, "600 K": 1e+21, "900 K": 1e+21}, "seebeck_coefficient_at_that_power_factor_microvolt_per_K": {"300 K": -176, "600 K": -190, "900 K": -216}, "gap_of_these_bands_eV": 2.21}, "ground_state": {"method": "r²SCAN", "program": "dft", "energy_above_hull_meV_per_atom": 0, "magnetic_order": "none"}, "notes_on_the_results": {"notes": ["The bands have a gap of 2.21 eV, against a gap of 2.25 eV without spin–orbit coupling.", "Within 0.3 eV of their bottom, the conduction bands have minima at a point near k = (0.42, 0, 1.13) (6 valleys), at Γ (one valley, 0.06 eV higher), at the zone-boundary point k = (0, 0, 1.5) (one valley, 0.14 eV higher), at the zone-boundary point k = (0, 0.5, 1) (3 valleys, 0.14 eV higher) and further off at other points. Here k is in the reciprocal axes of the conventional cell. Valleys with a barrier of under 15 meV between them count as one. Where two bands cross, the interpolation can make the crossing look like a valley.", "The sums count the calculated bands' states within 1.2 eV of the band edges, with BoltzTraP2's limit on the Fermi function's argument (fd._FD_XMAX) set to 60. For the second set, our script finds the mean squared velocity at each energy in bins of 0.005 meV, on up to eight randomly shifted k-meshes.", "BoltzTraP2 interpolated the bands from 262 k-points that symmetry leaves distinct, and misses further points near the edges by about 1 meV. The crystal's lattice planes lie up to 8.9 Å apart, so each k-point near a band edge was put on a line of 16 across the zone, at right angles to those planes. As a check, the sums were repeated with lines of half as many, and with a Fourier series that is smoother from one line to the next, each time with other random shifts. That changes the given tables of Seebeck coefficients and conductivities by 2% or less, with a coefficient's size taken as at least 86 μV/K and at most 500.", "The highest power factor is sought among the dopings of 10¹⁷ to 10²¹ per cm³ that give the coefficient the carriers' own sign, and leave the Fermi level within 0.5 eV of the gap. At 900 K it is still rising at one of those limits."]}, "run_times": {"this_property": ["r²SCAN+SOC single point with band energies, 2 runs (19 atoms, 49 k-points): 14 s (bands at 28 k-points) and 48 s (bands at 109 k-points) on 16 vCPUs (AMD EPYC).", "r²SCAN+SOC single point with band energies (19 atoms, 49 k-points, bands at 163 k-points): 2.4 min on 16 vCPUs (Intel Xeon).", "BoltzTraP2, band interpolation and Boltzmann transport, 3 runs (19 atoms, 19 bands): from 21 s (134 irreducible k-points) to 31 s (262 irreducible k-points) on 4 vCPUs (AMD EPYC), summing to 82 s.", "BoltzTraP2, band interpolation and search for valleys (19 atoms, 19 bands, 105 irreducible k-points): 3 s on 4 vCPUs (AMD EPYC).", "Together these used 60 vCPU-minutes."]}}